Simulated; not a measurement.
{"formula": "Ni2Bi3Te", "space_group": "C2/m", "property": "plasma frequency and Fermi velocity", "method": {"name": "r²SCAN", "program": "The DFT code and BoltzTraP2 26.3.1", "known_error": "In our tests on 28 metals, its plasma frequencies missed the measured ones by 13% in the median and were mostly too high, most of all in the magnets Fe and FeSn, at 1.7 and 2.6 times the measured."}, "notes": ["BoltzTraP2 interpolated the bands from 1397 irreducible k-points. The sums over the Fermi surface are at 300 K, without spin–orbit coupling. The plasma frequency is Drude's, unscreened. All electrons are taken to have one mean free path λ, which isn't calculated. Correlations that make electrons heavier are left out."], "structure": {"cell": {"a": 16.019, "b": 3.932, "c": 11.437, "beta": 126.48}, "sites": [["Ni", "4i", 0.2243, 0, 0.0565], ["Ni", "4i", 0.2458, 0, 0.5725], ["Bi", "4i", 0.1467, 0, 0.7703], ["Bi", "4i", 0.4213, 0, 0.0744], ["Bi", "4i", 0.4063, 0, 0.5614], ["Te", "4i", 0.181, 0, 0.2482]], "relaxed_in": "r²SCAN", "starting_structure": "a calculated one from the Alexandria database"}, "values": {"plasma_frequency_eV": 3.25, "rms_fermi_velocity_1e5_m_per_s": 5.03, "resistivity_times_mean_free_path_1e-16_ohm_m2": 25.2, "lowest_plasma_frequency_eV": 2.24, "highest_plasma_frequency_eV": 4.52, "resistivity_times_mean_free_path_along_best_axis_1e-16_ohm_m2": 14.0, "resistivity_times_mean_free_path_along_worst_axis_1e-16_ohm_m2": 44.3}, "ground_state": {"method": "r²SCAN", "program": "dft", "energy_above_hull_meV_per_atom": 79, "magnetic_order": "none"}, "notes_on_the_results": {"notes": ["The plasma frequency is 4.52 eV along b, 2.50 at 11° from the normal to the ab plane and 2.24 at 11° from a, with a root mean square of 3.25. On their own k-mesh, these sums have 0.38 states per eV and atom at the Fermi level.", "The resistivity times λ is 14.0 × 10⁻¹⁶ Ω m² along b, 39.8 at 6° from the normal to the ab plane and 44.3 at 6° from a, with a harmonic mean of 25.2."]}, "run_times": {"this_property": ["r²SCAN single point with band energies, 8 runs (12 atoms, 180 k-points): from 9 s (bands at 85 k-points) to 43 s (bands at 320 k-points) on 16 vCPUs, summing to 3.9 min.", "BoltzTraP2, band interpolation and Boltzmann transport, 4 runs (12 atoms, 8 bands): from 3 s (85 irreducible k-points) to 9 s (1,397 irreducible k-points) on 4 vCPUs (Intel Xeon), summing to 20 s.", "Together these used 63 vCPU-minutes."]}}